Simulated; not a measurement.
{"formula": "HfCo", "space_group": "Pm-3m", "property": "relaxed structure and ground state", "method": {"name": "LAK", "program": "VASP 6.6.1", "in_general": "The crystal is relaxed with density functional theory in VASP, a plane-wave PAW code, using LAK, a meta-GGA functional, with spin. DFT starts from a learned potential's guess (PET-MAD or PET-OMat) where that lies near the starting structure, and from the starting structure too where the guess goes far. A few collinear magnetic orders are tried wherever a moment survives, and the relaxation keeps the starting symmetry unless such an order lowers it. All this is at 0 K, for perfectly ordered crystals, without zero-point energy, spin–orbit coupling, a Hubbard U or long-range dispersion forces. VASP gives the energies, forces and stresses, and our own optimiser moves the atoms and the cell, with the stress corrected for the finite cutoff."}, "values": {"volume_Å3_per_atom": 16.81, "density_g_per_cm3": 11.73, "formation_energy_eV_per_atom": -0.367, "band_gap_eV": 0.0, "magnetic_order": "ferromagnetic", "net_spin_moment_μB_per_formula_unit": 0.97, "largest_atomic_spin_moment_μB": 1.64}, "structure": {"cell": {"a": 3.227}, "sites": [["Hf", "1a", 0, 0, 0], ["Co", "1b", 0.5, 0.5, 0.5]], "relaxed_in": "LAK", "starting_structure": "a measured one from the Crystallography Open Database", "before_relaxation": {"space_group": "Pm-3m", "cell": {"a": 3.164}, "sites": [["Hf", "1a", 0, 0, 0], ["Co", "1b", 0.5, 0.5, 0.5]]}}, "measured": ["Measured at an unlisted temperature: a = 3.164 Å (Journal of the Less-Common Metals 64, 277, 1979; COD 1525530). The relaxed volume is 6.1% larger."], "notes_on_the_results": {"notes": ["Relaxed HfCo: space group Pm-3m, 2 atoms in the primitive cell, 16.81 Å³ per atom, 11.73 g/cm³", "Neighbours: Hf has 8 Co at 2.80 Å and 6 Hf at 3.23 Å. Co has 8 Hf at 2.80 Å and 6 Co at 3.23 Å.", "Formation energy: −0.367 eV per atom, from hcp Hf (space group P6_3/mmc) and ferromagnetic fcc Co (space group Fm-3m; LAK puts this form 66 meV per atom lower than hcp Co).", "Magnetism: ferromagnetic, with a net moment of 0.97 μB per formula unit (μ₀M = 0.335 T). The moments within atomic spheres, whose radii are about 0.4 of each atom's shortest bond and so grow with it, are Hf −0.28, Co 1.64 μB. The opposed moments on Hf are too small to count in the order's name, and over 0.5 μB they would make it ferrimagnetic.", "This is the lowest state found from six collinear starts. On the structure relaxed from parallel spins, rougher runs with fewer k-points give the states these energies in meV per Co, by the share of Co–Co pairs that are opposed: parallel, 0; 1/6 at 3.23 Å, +57; 1/3 at 3.23 Å, +129; 2/3 at 3.23 Å, +175; all at 3.23 Å, +220. With each relaxed and with the full k-points, the best other state of short period lies 122 meV per Co higher. An order that turns over less often, as with two layers up and two down, or unevenly, as with one spin in four, lies closer to parallel spins, at +46 meV per Co with the full k-points, but isn't counted as the best other state. The list leaves out the state without moments, which lies at +681.", "Band gap (LAK): none, so it is a metal. The density of states at the Fermi level, averaged over about 0.1 eV, is 0.28 per eV per atom. Its spin polarisation is 78%, in favour of the majority spin."]}, "run_times": {"this_calculation": ["VASP, LAK single point, 9 runs (light settings): from 27 s (2 atoms, 128 k-points, spin-polarised) to 11 min (8 atoms, 432 k-points, spin-polarised) on 4 vCPUs (Intel Xeon), summing to 21 min.", "VASP, LAK single point (8 atoms, 324 k-points, spin-polarised): 8.2 min on 16 vCPUs (AMD EPYC).", "The learned potential PET-OMat, finite-difference Hessian to precondition DFT's relaxation, 6 runs: from 7 s (2 atoms) to 10 s (8 atoms) on 4 vCPUs (AMD EPYC), summing to 50 s.", "VASP, LAK relaxation (2 atoms, 1,458 k-points, spin-polarised, 4 steps): 4.2 min on 4 vCPUs (Intel Xeon).", "VASP, LAK relaxation, 5 runs (spin-polarised): from 2.6 min (2 atoms, 3,456 k-points, 3 steps) to 31 min (8 atoms, 324 k-points, 4 steps) on 16 vCPUs, summing to 64 min.", "VASP, LAK single point with band energies (2 atoms, 3,456 k-points, bands at 140 k-points, spin-polarised): 2.0 min on 4 vCPUs (Intel Xeon).", "Together these used 21 vCPU-hours."]}}